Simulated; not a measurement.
{"formula": "NaAuThTe3", "space_group": "Cmcm", "property": "refractive index and optical absorption", "method": {"name": "r²SCAN+rVV10 by independent particles, moved to HSE06's gap, without excitons, local fields, phonons or spin–orbit coupling", "program": "dft", "known_error": "In our tests on 54 crystals with direct gaps over 1.2 eV, it missed the refractive index measured below the gap by 3% on average, while Abbe numbers were about a quarter too high, and absorption near the edge was often only half the measured."}, "notes": ["If p, d or f levels of Au and Te form a band edge, spin–orbit coupling mixes them, which can brighten a weak or forbidden transition, though not one that parity forbids, and can shrink the spread between polarisations.", "The onsets share the error of HSE06's gap. In our tests on 150 semiconductors to which it gave 1 to 4 eV, HSE06 missed the measured gap by 0.3 eV on average, and was up to about 1 eV too narrow in ionic ones.", "The remaining notes are on the crystal's structure and ground state.", "Without spin–orbit coupling, a narrow gap in r²SCAN+rVV10 of a compound of Sb, Te, Hg or Tl can be too wide as well as too narrow.", "With spin–orbit coupling a gap in r²SCAN+rVV10 is usually too narrow, so it needn't be nearer the real one than the gap without."], "caution": "Some of these results are doubtful; see the notes after them.", "values": {"refractive_index_at_long_wavelengths": 3.03, "electronic_permittivity": 9.2, "refractive_index_at_589_nm": 3.64, "refractive_index_at_589_nm_by_polarisation": {"along a": 3.83, "along b": 3.41, "along c": 3.67}, "birefringence_at_long_wavelengths": 0.109, "birefringence_at_589_nm": 0.425, "abbe_number": null, "onset_of_direct_absorption_at_1_per_μm_eV": 1.67, "onset_above_band_gap_eV": 0.32, "onset_of_direct_absorption_at_10_per_μm_eV": 2.33, "direct_absorption_at_589_nm_per_μm": 3.9, "efficiency_of_an_ideal_solar_cell_0.5_μm_thick_by_direct_absorption_percent": 25.5}, "structure": {"cell": {"a": 4.361, "b": 14.803, "c": 11.414}, "sites": [["Na", "4c", 0, 0.2296, 0.25], ["Au", "4c", 0, 0.5262, 0.25], ["Th", "4a", 0, 0, 0], ["Te", "4c", 0, 0.9068, 0.25], ["Te", "8f", 0, 0.3556, 0.5631]], "relaxed_in": "r²SCAN+rVV10", "starting_structure": "a calculated one from the Open Quantum Materials Database"}, "ground_state": {"method": "r²SCAN+rVV10", "program": "dft", "energy_above_hull_meV_per_atom": 15, "magnetic_order": "none"}, "notes_on_the_results": {"notes": ["Every transition is moved up by 0.24 eV, which makes the least direct gap 1.35 eV, as in HSE06. That is also its band gap.", "The transition across r²SCAN+rVV10's least direct gap, at Γ, is weak: its Kane energy 2|p|²/m is 0.28 eV, as a mean over polarisations (0.85 along a, 0.00 along b and 0.00 along c). The first transition at that point whose mean Kane energy is 1 eV or more lies 0.31 eV higher.", "Direct absorption that is under 1 per μm, but can still matter in a thick piece, begins at the least direct gap of 1.35 eV.", "Some polarisation reaches 1 per μm at 1.41 eV, and at 1.80 eV all of them do, a spread of 0.39 eV. By axis, it is first reached at 1.41 eV along a, 1.66 eV along b and 1.80 eV along c.", "Up to 8 eV, the mean ε₂, smoothed by 0.1 eV, has peaks of 14 at 3.2 eV and 8.0 at 5.9 eV.", "Light of 589 nm lies above the direct gap, so the index there is the real part of a complex one, which we haven't tested and which can change fast with the wavelength. The mean index rises by 0.5943 from 656 to 486 nm, for an Abbe number of 4.4, which doesn't count, since the crystal absorbs at or near those wavelengths.", "Sunlight (AM1.5G) offers 34.7 mA/cm² above the band gap of 1.35 eV, of which a film 500 nm thick on a mirror, with no reflection at its front, absorbs 26.5. With only the radiative loss of a perfect absorber with that gap, a film's efficiency would be 25.5%.", "Spin–orbit coupling, which is left out, narrows the least direct gap by 0.15 eV, and may move the onsets by as much. The absorption at 589 nm could then be much stronger."]}, "run_times": {"this_property": ["HSE06 single point with band energies (12 atoms, 48 k-points, bands at 3 k-points): 84 s on 16 vCPUs (Intel Xeon).", "r²SCAN+rVV10 single point with independent-particle optics (12 atoms, 81 k-points, 177 bands, k·p interpolation between the k-points): 2.9 min on 4 vCPUs (Intel Xeon).", "r²SCAN+rVV10 single point with independent-particle optics (12 atoms, 81 k-points, 1 k-point for the optics, 44 empty bands): 60 s on 4 vCPUs (Intel Xeon).", "Together these used 38 vCPU-minutes."]}}